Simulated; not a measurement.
{"step": "H2O* → OH* + H*", "face": "ε-TaN(10-11)", "about": "Part of a network of reactions for the thermal atomic layer deposition of TaN on itself. The slab was cut from the crystal at rev-vdW-DF2's lattice (a = 5.210, c = 2.913 Å), and is 9.2 Å thick, with its lowest 58% of atoms held and N outermost. In rev-vdW-DF2 it had the lowest surface energy of 12 endings with the film's own formula, of 4 low-index faces that aren't polar, each in its smallest cell. In rev-vdW-DF2's tests of this slab with Cl, CO and an adatom, a finer k-mesh than the energies' moved an energy of adsorption by up to 0.02 eV (0.7%), a wider cell (where the site was the same) by 0.006 eV (0.3%), and more held layers by 0.03 eV (1.1%), where the percentages are of those energies' mean size. Vibrations are taken on a rigid slab, so by the reduced mass the stretch of a bond to one of its N, other than H's, can be a quarter or more too low. The film is taken to be this form of the crystal, though it may grow in another, or be amorphous.", "method": "Plane-wave PAW DFT in our DFT code. rev-vdW-DF2 made the structures and vibrations, from starts that learned potentials proposed, and r²SCAN+rVV10, optB88-vdW and RPBE are single points on those structures. optB88-vdW is close kin to rev-vdW-DF2, so their agreement shows little, and RPBE has no dispersion, so it binds large fragments too weakly. A star marks what is adsorbed. Each fragment is alone in its cell on a clean face, where a film that grows is crowded and rough. Energies are electronic, with no zero-point energy unless they say so. The slab is Ta48N48, with its lowest 56 atoms held, in a cell of 1.12 nm² by 25 Å, with a dipole correction. Its k-mesh is 2×2 shifted for structures and 3×3 shifted for energies, which are extrapolated from a Gaussian smearing of 0.2 eV. Each energy had a search for lower electronic states. rev-vdW-DF2's also tested for a magnet, and the other methods have spin only where it found one. Wavenumbers are with the slab held still, so by the reduced mass the stretch of a bond to one of its atoms is too low, by up to about half where that atom is much the lighter. Reactants and products are each at their lowest found, and apart, from runs that aren't among those timed here. Free molecules and solids were relaxed in rev-vdW-DF2 too, in cells and meshes of their own, and each method has one cutoff for them and the slab. Atoms count as bonded within 1.22 times the sum of their covalent radii plus 0.1 Å, and hollows of different stacking aren't told apart.", "search": "The learned potential PET-MAD began 18 scans and 40 guesses with the bonds half made, and refined the lowest, which it also tried at 24 other places. Another learned potential climbed from 32 copies of the lowest tops. DFT tried 4 of the lowest paths, and a lower one may exist. Moves between sites and conformers are taken to be faster than the step. One calculator jumped between all these structures, which is the likely cause of any warning on its trajectory's energy.", "known_errors": ["Against 15 barriers of small molecules on Ru, Rh, Ir and NiAl, derived from measurements (three are those of functionals that match molecular beams, one of them RPBE), the mean absolute error was 0.41 eV (46% of the mean size) in rev-vdW-DF2, 0.50 (55%) in r²SCAN+rVV10, 0.35 (39%) in optB88-vdW and 0.16 (18%) in RPBE. On average rev-vdW-DF2 put the 7 from the gas 0.56 eV (77%) too low, the 5 splittings on the surface 0.29 eV (31%) too low and the 3 recombinations 0.28 eV (22%) too high. In rev-vdW-DF2, 29 differences between them of over 0.2 eV (0.87 on average) were 58% off, and 86% had the right sign. So rev-vdW-DF2 missed our pass mark (0.2 eV and 25%, with differences under 50% off and 85% right in sign). RPBE met it. Trends between faces are barely tested. No measured case had a halogen, a precursor or a large ligand, or was on Mo or a silicide.", "A random 162 steps were searched again on PET-MAD alone, about three times as hard and from another seed. In rev-vdW-DF2 its top was over 0.1 eV lower (about 14% of a typical barrier) in 24, and that much higher in 11. Only 10 of the lower ones were converged saddles that lead to the products, and those were at most 0.5 eV lower.", "As a test of the program alone, VASP made r²SCAN+rVV10 single points on the same structures for 1099 steps of smaller fragments without spin. Its barriers differed from our DFT code's by a mean 0.004 eV (0.6% of their mean size), and by at most 0.03."], "outcome": "The top is a saddle that was converged on DFT's forces, with a negative curvature along its mode. DFT relaxations from its two sides gave the structures before and after it. Those could stop at 0.05 eV/Å, so either may be a shelf and no true minimum.", "top_above_the_reactants_eV": {"rev-vdW-DF2": 0.17, "r²SCAN+rVV10": 0.18, "optB88-vdW": 0.19, "RPBE": 0.27, "range": "0.10 eV, 49% of their mean size (0.02 eV without RPBE)"}, "top_above_the_free_molecule_eV": {"rev-vdW-DF2": -1.12, "r²SCAN+rVV10": -1.27, "optB88-vdW": -1.12, "RPBE": -0.54, "range": "0.73 eV, 72% of their mean size (0.15 eV without RPBE)", "signs": "agree"}, "reaction_energy_eV": {"rev-vdW-DF2": -1.82, "r²SCAN+rVV10": -1.92, "optB88-vdW": -1.86, "RPBE": -1.62, "range": "0.30 eV, 17% of their mean size (0.10 eV without RPBE)", "signs": "agree"}, "rates": {"about": "By transition-state theory, at kT/h over the highest in free energy of the top and the two sides, with no tunnelling, diffusion or count of equivalent paths. Where two fragments meet, a constant is per site, and is to be multiplied by both coverages. The adsorbate's atoms vibrate harmonically on a rigid slab, with imaginary modes and those under 50 cm⁻¹ raised to that, which understates the entropy of what is loosely bound.", "°C": [200, 300, 400], "forward": {"rev-vdW-DF2_zero_point_change_to_the_top_eV": -0.13, "rev-vdW-DF2_prefactor_over_the_top_at_300_°C_per_s": "1.7e+12", "log10_rate_constant_per_s": {"rev-vdW-DF2": [11.7, 11.8, 11.9], "r²SCAN+rVV10": [11.6, 11.7, 11.8], "optB88-vdW": [11.6, 11.7, 11.8], "RPBE": [10.6, 10.9, 11.1], "range": [1.1, 0.9, 0.8], "range_without_RPBE": [0.1, 0.1, 0.1]}}, "backward": {"rev-vdW-DF2_zero_point_change_to_the_top_eV": -0.04, "rev-vdW-DF2_prefactor_over_the_top_at_300_°C_per_s": "1.3e+13", "log10_rate_constant_per_s": {"rev-vdW-DF2": [-7.8, -4.1, -1.5], "r²SCAN+rVV10": [-8.9, -5.0, -2.3], "optB88-vdW": [-8.3, -4.5, -1.9], "RPBE": [-6.7, -3.2, -0.7], "range": [2.2, 1.8, 1.6], "range_without_RPBE": [1.1, 0.9, 0.8]}}, "from_the_gas": {"about": "Of an ideal gas that is trapped at every collision, and then either leaves or takes this step, on 15 sites a nm².", "collisions_per_site_and_s_at_10_Pa": [19000.0, 17000.0, 16000.0], "log10_chance_per_collision": {"rev-vdW-DF2": [0.0, 0.0, 0.0], "r²SCAN+rVV10": [0.0, 0.0, 0.0], "optB88-vdW": [0.0, 0.0, 0.0], "RPBE": [0.0, 0.0, 0.0], "range": [0.0, 0.0, 0.0], "range_without_RPBE": [0.0, 0.0, 0.0]}}}, "in_rev-vdW-DF2": {"apart": {"H2O*": "O to 1 Ta", "H*": "H to 2 Ta", "OH*": "O to 2 Ta"}, "along_the_path": {"before": {"eV_against_the_top_on_the_structures_mesh": -0.17, "parting_O1–H3_Å": 0.99, "bonded": "O to 1 Ta"}, "top": {"eV_against_the_top_on_the_structures_mesh": 0.0, "parting_O1–H3_Å": 1.17, "bonded": "O to 1 Ta"}, "after": {"eV_against_the_top_on_the_structures_mesh": -0.98, "parting_O1–H3_Å": 2.44, "bonded": "O to 2 Ta; H to 1 N"}}, "at_the_top": {"bonds_to_the_slab_Å": {"O1–Ta(s)": [2.22]}, "own_bonds_Å": {"O1–H2": 0.97, "O1–H3": 1.17}, "bader_charge_e": -0.08, "bader_charges_e": {"O1": -1.21, "H2": 0.57, "H3": 0.56}, "work_function_eV": {"clean": 4.28, "with_it": 3.92}, "d_band_centre_of_the_bonded_atoms_when_clean_eV": 0.78, "largest_move_of_a_slab_atom_Å": 0.11, "wavenumbers_cm-1": "925i 164 354 394 462 793 1281 1430 3648", "structure_Å": "O1 0.00 0.00 1.03; H2 0.32 -0.64 1.69; H3 -1.14 -0.16 0.79; Ta(s) 1.33 0.91 -0.50"}}, "notes": ["No barrier was sought between the gas and its adsorbed state."], "run_times": ["a search for a fragment's poses with the learned potential PET-MAD (99 atoms): 210 s on 16 vCPUs (AMD EPYC).", "a search for a step's saddles with the learned potential PET-MAD (99 atoms): 850 s on 16 vCPUs (AMD EPYC).", "rev-vdW-DF2 search for a saddle and its ends in our DFT code, with the learned potential PET-MAD choosing the steps, 2 runs (99 atoms): 580 to 1,373 s each on 16 vCPUs (AMD EPYC).", "rev-vdW-DF2 relaxation of a slab in our DFT code (96 atoms): 72 s on 16 vCPUs (AMD EPYC).", "rev-vdW-DF2 single point on a slab in our DFT code, with a search for lower electronic states, 3 runs (96 to 99 atoms): 51 to 1,922 s each on 16 vCPUs (Intel Xeon).", "r²SCAN+rVV10 single point on a slab in our DFT code, with a search for lower electronic states, 2 runs (96 to 99 atoms): 313 to 514 s each on 16 vCPUs (Intel Xeon).", "optB88-vdW single point on a slab in our DFT code, with a search for lower electronic states, 2 runs (96 to 99 atoms): 78 to 100 s each on 16 vCPUs (AMD EPYC).", "RPBE single point on a slab in our DFT code, with a search for lower electronic states, 2 runs (96 to 99 atoms): 136 to 153 s each on 16 vCPUs (Intel Xeon).", "searches for saddles and their ends with a learned potential, and not DFT (99 atoms): 24 s on one shared H100.", "rev-vdW-DF2 force constants of an adsorbate by finite differences in our DFT code (99 atoms): 1,054 s on 16 vCPUs (Intel Xeon)."]}